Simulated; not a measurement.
{"formula": "RhZn7", "space_group": "Fm-3m", "property": "Bader charges", "method": {"name": "r²SCAN, with Bader's analysis of the density", "program": "our DFT code", "known_error": "In our tests on over 100 crystals, our DFT code's and VASP's mean charges of an element differed by 0.01 e in the median, and by about 0.3 e at most, in perchlorates, where our DFT code's match a calculation with all the electrons."}, "notes": ["Sites are numbered by element in the order of the structure's list, and are given only where an element's atoms differ by 0.05 e or more.", "A Bader charge is not an oxidation state: in a salt it's usually smaller, and in an alloy it also counts how the atoms share the space.", "Our own script averages the atoms' charges, and gives any maximum of the density on a bond between two like atoms of a non-metal or metalloid to those atoms.", "Electrons between the atoms, as in an electride, count as an atom's unless the density has a maximum there."], "values": {"mean_charges_e": {"Rh": -0.7, "Zn": 0.1}, "charges_of_unlike_sites_e": {"Zn1": -0.01, "Zn2": 0.12}, "mean_basin_volumes_Å3": {"Rh": 17.7, "Zn": 13.1}}, "structure": {"cell": {"a": 7.597}, "sites": [["Rh", "4a", 0, 0, 0], ["Zn", "4b", 0.5, 0.5, 0.5], ["Zn", "24d", 0, 0.25, 0.25]], "relaxed_in": "r²SCAN", "starting_structure": "a calculated one from the Alexandria database"}, "ground_state": {"method": "r²SCAN", "program": "our DFT code", "energy_above_hull_meV_per_atom": 45, "magnetic_order": "none"}, "run_times": {"this_property": ["Our DFT code, r²SCAN single point with Bader charges (8 atoms, 9×9×9 k-mesh): 13 s on 4 vCPUs (AMD EPYC)."]}}